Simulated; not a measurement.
{"formula": "TiAu2Zn3", "space_group": "C2/m", "property": "altermagnetism and spin splitting", "method": {"name": "r²SCAN", "program": "dft", "known_error": "Its classing of a given order agreed with a second analysis for all 137 antiferromagnets in our tests, so it is as sure as the calculated order and structure."}, "notes": ["The values leave out spin–orbit coupling.", "The remaining notes are on the crystal's structure and ground state.", "r²SCAN can give a metal moments that are too large, or that the real one lacks, and can choose the wrong order."], "structure": {"cell": {"a": 13.247, "b": 4.256, "c": 8.371, "beta": 125.08}, "sites": [["Ti", "4i", 0.1096, 0, 0.0205], ["Au", "4i", 0.2083, 0, 0.7617], ["Au", "4i", 0.4317, 0, 0.7948], ["Zn", "4i", 0.0388, 0, 0.3789], ["Zn", "4i", 0.2768, 0, 0.4197], ["Zn", "4i", 0.3627, 0, 0.1657]], "relaxed_in": "r²SCAN", "starting_structure": "a calculated one from the Alexandria database"}, "values": {"is_altermagnet": false, "largest_spin_moment_within_a_sphere_μB": 0.77}, "ground_state": {"method": "r²SCAN", "program": "dft", "energy_above_hull_meV_per_atom": 37, "magnetic_order": "antiferromagnetic"}, "notes_on_the_results": {"notes": ["In the calculated order, spins are parallel out to 4.26 Å, and opposed in all of the Ti–Ti pairs at 4.47 Å and in none at 5.05 Å. The real crystal's pattern can be another.", "It isn't an altermagnet, since a translation takes one spin's atoms to the other's, which makes the two spins' bands the same at every k-point. None of the orders that were searched is one."]}}